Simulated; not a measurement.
{"formula": "TlMgNpCl6", "space_group": "P-31c", "property": "Bader charges", "method": {"name": "r²SCAN+U (U = 1 eV on Np), with Bader's analysis of the density", "program": "our DFT code", "known_error": "In our tests on over 100 crystals, our DFT code's and VASP's mean charges of an element differed by 0.01 e in the median, and by about 0.3 e at most, in perchlorates, where our DFT code's match a calculation with all the electrons."}, "notes": ["A Bader charge is not an oxidation state: in a salt it's usually smaller, and in an alloy it also counts how the atoms share the space.", "Our own script averages the atoms' charges, and gives any maximum of the density on a bond between two like atoms of a non-metal or metalloid to those atoms.", "The values leave out spin–orbit coupling.", "The remaining notes are on the crystal's structure and ground state.", "The ground state's moments on neptunium are the spins alone, without the orbital moments that spin–orbit coupling brings. The real moments on neptunium, and their order, may be quite different, or they may vanish.", "With spin–orbit coupling a gap in r²SCAN+U is usually too narrow, so it needn't be nearer the real one than the gap without.", "r²SCAN+U can choose the wrong magnetic order, or give one to a crystal that really has none."], "caution": "The crystal's structure or ground state is in some doubt; see the notes after the results.", "values": {"mean_charges_e": {"Tl": 0.81, "Mg": 1.74, "Np": 2.12, "Cl": -0.78}, "mean_basin_volumes_Å3": {"Tl": 34.4, "Mg": 5.6, "Np": 21.7, "Cl": 34.9}}, "structure": {"cell": {"a": 6.953, "c": 13.541}, "sites": [["Tl", "2b", 0, 0, 0], ["Mg", "2c", "1/3", "2/3", 0.25], ["Np", "2d", "2/3", "1/3", 0.25], ["Cl", "12i", 0.0267, 0.3831, 0.1425]], "relaxed_in": "r²SCAN+U (U = 1 eV on Np)", "starting_structure": "a calculated one from the Alexandria database"}, "ground_state": {"method": "r²SCAN+U", "program": "our DFT code", "energy_above_hull_meV_per_atom": 55, "magnetic_order": "ferromagnetic", "kind_of_order_is_decided_in_this_method": false}, "notes_on_the_results": {"notes": ["The basins leave out 4% of the cell, where the density is under 0.001 electrons per bohr³.", "The remaining notes are on the crystal's structure and ground state.", "The magnetic order is undecided, since the lowest states are too close to rank with confidence."]}, "run_times": {"this_property": ["Our DFT code, r²SCAN+U single point with Bader charges (18 atoms, 75 k-points, spin-polarised): 16 s on 16 vCPUs (AMD EPYC)."]}}